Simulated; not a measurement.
{"formula": "Cs2SnTeS2", "space_group": "C2/m", "property": "effective masses", "method": {"name": "r²SCAN+rVV10 without spin–orbit coupling or phonons, as the bare bands' conductivity masses, averaged over each edge's carriers at 300 K", "program": "The DFT code and BoltzTraP2 26.3.1", "known_error": "In our tests against HSE06 with spin–orbit coupling, r²SCAN's mean masses were 8% off for the electrons of 12 semiconductors and 13% off for the holes of nine, which were mostly too light."}, "notes": ["A carrier's mass is the harmonic mean over directions.", "The distance to the next band is the least at one k-point, among the states within 0.1 eV of the edge.", "Spin–orbit coupling on its heavy atoms can change the masses markedly.", "Coordinates of k are in the reciprocal axes of the conventional cell.", "The remaining notes are on the crystal's structure and ground state.", "The gap in r²SCAN+rVV10 is typically 20 to 30% too narrow, by our tests."], "structure": {"cell": {"a": 14.466, "b": 7.48, "c": 10.585, "beta": 125.39}, "sites": [["Cs", "4i", 0.0715, 0, 0.3569], ["Cs", "4i", 0.2701, 0, 0.1439], ["Sn", "4i", 0.3818, 0, 0.813], ["Te", "4i", 0.4013, 0, 0.5763], ["S", "4g", 0, 0.2567, 0], ["S", "4i", 0.2033, 0, 0.7684]], "relaxed_in": "r²SCAN+rVV10", "starting_structure": "a calculated one from the Open Quantum Materials Database"}, "values": {"electron_mass_mₑ": 0.76, "electron_masses_by_direction_mₑ": {"at 14° from c": 0.47, "along b": 0.82, "at 14° from the normal to the bc plane": 1.7}, "electron_density_of_states_mass_mₑ": 0.72, "effective_density_of_conduction_states_at_300_K_per_cm3": 1.5e+19, "conduction_bottom_at": "Γ", "distance_to_the_next_conduction_band_eV": 0.3, "hole_mass_mₑ": 1.2, "hole_masses_by_direction_mₑ": {"along b": 0.58, "at 2° from [10−1]": 1.9, "at 19° from [101]": 4.7}, "hole_density_of_states_mass_mₑ": 1.6, "effective_density_of_valence_states_at_300_K_per_cm3": 4.9e+19, "valence_top_at": "zone-boundary point k = (1, 0, 0)", "distance_to_the_next_valence_band_eV": 0.22}, "ground_state": {"method": "r²SCAN+rVV10", "program": "dft", "energy_above_hull_meV_per_atom": 0, "magnetic_order": "none"}, "run_times": {"this_property": ["r²SCAN+rVV10 single point with band energies, 6 runs (12 atoms, 24 k-points): from 14 s (bands at 44 k-points) to 40 s (bands at 320 k-points) on 16 vCPUs (Intel Xeon), summing to 2.6 min.", "BoltzTraP2, band interpolation and Boltzmann transport (12 atoms, 6 bands, 549 irreducible k-points): 14 s on 4 vCPUs (AMD EPYC).", "Together these used 43 vCPU-minutes."]}}